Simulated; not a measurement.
{"material": "an amorphous solid of 50.0% Se, 50.0% Te by atoms", "nominal_atomic_percent": {"Se": 50.0, "Te": 50.0}, "how_its_cells_were_made": "A learned potential (a NEP) cooled 6 melts of about 100 atoms (starting temperature 1200 K) at 0.7 K/ps, under 0.3 GPa, and another, PET-MAD, annealed them. VASP, in r²SCAN+rVV10 without spin, then relaxed each glass's atoms and volume at 0 K. The melts were cooled under a load, which was chosen to bring six trial glasses near their measured densities. So fast a quench leaves more disorder than a real glass has, and the composition may really crystallise or unmix.", "cell": "Number 2 of 6. One cell's values scatter about the glass's.", "atoms_in_the_cell": {"Se": 50, "Te": 50}, "structure": {"method": "A learned potential's quench, last relaxed in r²SCAN+rVV10 by our DFT code.", "cubic_cell_side_angstrom": 14.937, "positions_angstrom": {"Se": [[13.54, 5.59, 12.72], [12.5, 13.9, 2.31], [5.44, 7.5, 4.63], [1.77, 3.24, 12.9], [14.47, 2.69, 10.7], [2.8, 5.58, 6.74], [12.74, 0.55, 13.55], [7.25, 6.7, 6.0], [5.1, 3.05, 8.49], [10.53, 8.33, 5.19], [7.12, 0.67, 4.32], [6.03, 5.05, 14.56], [10.18, 2.35, 4.99], [8.41, 13.36, 0.41], [2.64, 6.8, 0.2], [13.54, 1.57, 4.73], [1.11, 2.69, 7.28], [1.07, 9.94, 6.0], [4.86, 0.33, 1.45], [11.33, 0.78, 10.28], [8.67, 0.42, 7.9], [3.86, 11.43, 4.02], [6.81, 8.73, 11.54], [2.38, 10.64, 0.8], [13.58, 8.51, 10.62], [4.53, 13.49, 0.02], [13.99, 2.44, 8.43], [6.83, 2.54, 12.22], [11.36, 13.69, 12.69], [7.91, 2.9, 4.72], [1.53, 0.46, 6.65], [7.97, 2.24, 0.99], [2.84, 13.14, 11.59], [4.56, 6.71, 9.65], [11.32, 6.44, 13.11], [12.47, 9.87, 12.24], [11.18, 12.43, 7.56], [12.07, 6.42, 1.92], [3.67, 11.97, 7.79], [9.76, 5.05, 7.53], [14.73, 13.51, 1.54], [13.79, 2.71, 0.54], [6.05, 11.85, 3.34], [1.39, 9.31, 12.29], [9.35, 13.4, 2.72], [10.89, 1.21, 8.04], [12.7, 14.34, 4.63], [13.16, 6.39, 7.36], [14.91, 12.9, 8.95], [5.33, 0.71, 8.08]], "Te": [[2.19, 14.2, 13.77], [1.5, 6.53, 4.79], [9.27, 13.44, 6.24], [2.49, 10.38, 10.09], [6.41, 10.62, 1.12], [11.87, 2.63, 2.71], [12.64, 10.7, 2.9], [3.5, 5.3, 11.56], [5.29, 0.62, 11.66], [2.52, 8.37, 2.15], [7.59, 10.8, 7.04], [2.55, 8.01, 8.64], [13.26, 9.95, 8.53], [11.92, 4.62, 5.89], [9.8, 11.05, 3.6], [13.0, 8.73, 4.88], [6.51, 13.2, 12.84], [1.66, 2.99, 1.99], [8.01, 8.41, 1.77], [9.93, 6.35, 3.39], [4.13, 3.46, 5.64], [14.39, 4.8, 4.09], [8.32, 5.6, 13.55], [4.23, 3.71, 2.88], [3.18, 2.77, 10.44], [2.03, 14.46, 9.12], [3.79, 9.95, 6.26], [14.71, 0.38, 11.88], [11.83, 8.11, 14.93], [3.28, 2.25, 14.73], [3.49, 10.13, 13.52], [11.57, 11.91, 14.5], [10.44, 9.97, 8.27], [4.85, 7.44, 13.94], [7.8, 6.31, 10.88], [8.7, 12.3, 10.87], [11.15, 6.57, 8.99], [6.93, 8.15, 8.04], [9.79, 4.02, 1.14], [8.23, 3.15, 10.12], [8.64, 10.06, 12.62], [14.18, 11.13, 13.75], [14.5, 5.11, 0.05], [10.64, 3.01, 11.42], [0.29, 12.36, 6.42], [4.89, 0.42, 5.55], [9.39, 0.61, 14.48], [0.46, 11.7, 3.25], [6.12, 6.44, 2.38], [6.39, 11.94, 9.27]]}}, "density": {"method": "The volume that VASP's r²SCAN+rVV10 gave after the learned potential's quench.", "known_error": "It was about 4% under the measured density in 32 chalcogenide glasses and films.", "g_per_cm3": 5.15}, "thermal_conductivity": {"method": "Calculated by the harmonic theory of Allen and Feldman, in r²SCAN+rVV10 without spin, by our plane-wave PAW DFT code. That relaxed the cell's atoms again at its volume, to 0.003 eV/Å, and found its force constants by perturbation theory, at 300 eV and Γ. They were interpolated to 4×4×4 wavevectors. The long-ranged forces of the Born charges are left out in this cell, where the filled and empty levels at that k-point, which may be a defect's, lie within 0.5 eV, and the levels there are smeared by 0.05 eV. A mode's diffusivity sums its couplings to the others by the heat flux, and we gave that sum's delta function a Gaussian's standard deviation of 0.28 meV, which is four spacings of the lower half of the modes. The modes have Bose–Einstein statistics, and the structure is frozen at every temperature. Anharmonicity, the long free paths of sound waves, any electrons' heat and a film's interfaces are left out.", "known_error": "It usually reads low, and it failed its check on changes. For about 35 chalcogenide glasses and films at room temperature, it gave a median of about 0.75 of the measured value, and 0.6 to 1.15 for eight in ten. Most bulk selenides read about 0.7, as did Ge₂Sb₂Te₅, the best-measured film, while one laboratory's films and two Te-rich glasses mostly read high. It followed the changes among bulk Ge–Ga–Se glasses, but among like tellurides it did worse than assuming none. Other temperatures are unchecked, and many such glasses soften or crystallise below 600 K.", "at_300_k_w_per_m_k": 0.136, "along_x_y_and_z_at_300_k_w_per_m_k": [0.128, 0.135, 0.145], "by_temperature_w_per_m_k": {"100 K": 0.129, "150 K": 0.133, "200 K": 0.135, "250 K": 0.136, "300 K": 0.136, "400 K": 0.136, "500 K": 0.137, "600 K": 0.137}}, "run_times": ["r²SCAN+rVV10 relaxation, perturbation theory and Allen–Feldman sums in our DFT code (100 atoms): 3,357 s on 16 vCPUs (AMD EPYC)."]}